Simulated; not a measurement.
{"formula": "SrZn3", "space_group": "Pnma", "property": "Bader charges", "method": {"name": "r²SCAN, with Bader's analysis of the density", "program": "our DFT code", "known_error": "In our tests on over 100 crystals, our DFT code's and VASP's mean charges of an element differed by 0.01 e in the median, and by about 0.3 e at most, in perchlorates, where our DFT code's match a calculation with all the electrons."}, "notes": ["Sites are numbered by element in the order of the structure's list, and are given only where an element's atoms differ by 0.05 e or more.", "A Bader charge is not an oxidation state: in a salt it's usually smaller, and in an alloy it also counts how the atoms share the space.", "Our own script averages the atoms' charges, and gives any maximum of the density on a bond between two like atoms of a non-metal or metalloid to those atoms.", "Electrons between the atoms, as in an electride, count as an atom's unless the density has a maximum there."], "values": {"mean_charges_e": {"Sr": 1.35, "Zn": -0.45}, "charges_of_unlike_sites_e": {"Zn1": -0.51, "Zn2": -0.5, "Zn3": -0.33}, "mean_basin_volumes_Å3": {"Sr": 20.1, "Zn": 22.4}}, "structure": {"cell": {"a": 7.239, "b": 4.468, "c": 10.813}, "sites": [["Sr", "4c", 0.169, 0.25, 0.127], ["Zn", "4c", 0.1656, 0.25, 0.8159], ["Zn", "4c", 0.2046, 0.25, 0.4212], ["Zn", "4c", 0.494, 0.25, 0.8929]], "relaxed_in": "r²SCAN", "starting_structure": "a calculated one from the Alexandria database"}, "ground_state": {"method": "r²SCAN", "program": "our DFT code", "energy_above_hull_meV_per_atom": 29, "magnetic_order": "none"}, "notes_on_the_results": {"notes": ["The remaining notes are on the crystal's structure and ground state.", "Another structure of this formula, one built by analogy with a form of SrHg₃, in space group Pmmn, lies 15 meV per atom below the crystal."]}, "run_times": {"this_property": ["Our DFT code, r²SCAN single point with Bader charges (16 atoms, 240 k-points): 22 s on 16 vCPUs (Intel Xeon)."]}}